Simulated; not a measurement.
{"formula": "InAsS3", "space_group": "Cmc2_1", "property": "point defect", "of": {"defect": "In on As's site"}, "method": {"name": "r²SCAN+rVV10 supercell at one k-point, searched from several starting structures in PBEsol, corrected for its size, and set against HSE06's band edges", "program": "VASP 6.6.1, with our DFT code for the band edges and the permittivity, and pydefect 0.10.1 for the correction"}, "notes": ["Charges from 0 to −2 were calculated, in a supercell of 50 atoms whose images lie 9.7 Å apart. There, at one mean-value k-point, away from Γ, VASP relaxed nine defect structures with PBEsol, and then, with r²SCAN+rVV10, the best at each charge that the defect held. A relaxation stops, often at its first step in the second functional, once it is predicted to gain under 4 meV more in the first or 8 meV in the second, and that gain is counted. One that runs out of steps may have up to 50 meV left. The size correction (after Kumagai and Oba) uses a static permittivity of 8 to 96 by axis.", "Only the nearest neighbours are listed, so longer bonds may be left out.", "The remaining notes are on the crystal's structure and ground state.", "The gap in r²SCAN+rVV10 is typically 20 to 30% too narrow, by our tests."], "caution": "Some of these results are doubtful; see the notes after them.", "structure": {"cell": {"a": 3.692, "b": 18.704, "c": 6.313}, "sites": [["In", "4a", 0, 0.164, 0], ["As", "4a", 0, 0.3546, 0.001], ["S", "4a", 0, 0.0803, 0.3419], ["S", "4a", 0, 0.2505, 0.6501], ["S", "4a", 0, 0.4137, 0.3225]], "relaxed_in": "r²SCAN+rVV10", "starting_structure": "a calculated one from the Alexandria database"}, "values": {"host_band_gap_eV": 1.5, "stable_charges": [0, -2], "further_charges_may_be_stable": true, "transition_levels": [{"charges": "0/-2", "above_valence_band_eV": 1.06, "below_conduction_band_eV": 0.43}], "formation_energy_with_fermi_level_at_valence_band_top_eV": {"0": -0.15, "-1": 1.52, "-2": 1.98}, "formation_energy_with_fermi_level_in_mid_gap_eV": -0.15}, "ground_state": {"method": "r²SCAN+rVV10", "program": "our DFT code", "energy_above_hull_meV_per_atom": 40, "magnetic_order": "none"}, "notes_on_the_results": {"notes": ["Its formation energy is below zero at every Fermi level, so either the crystal takes up this defect in bulk, or a competing phase that would limit it isn't listed.", "Aligned by the mean electrostatic potential, HSE06's valence-band top lies 0.21 eV below r²SCAN+rVV10's, and its conduction-band bottom 0.17 eV above r²SCAN+rVV10's, whose gap is 1.12 eV with the supercell's settings. Unless it is said below, a deep level stays put while those edges move, so its depth changes by that edge's shift.", "The level (0/−2) takes more than one electron at once (negative U), and there the charge −1 lies 0.60 eV higher.", "At a charge of −2, it has 4 S at 2.45 to 2.57 Å, where As had 3 S at 2.31 to 2.43 Å, and one As atom has moved 0.7 Å off its site. At a charge of 0, it has 6 S at 2.48 to 2.89 Å, where As had 5 S at 2.31 to 2.86 Å.", "These energies put the crystal 40 meV per atom above its competing phases of other formulas, so it is taken as level with them, which narrows the chemical potentials' range or fixes them.", "No run was made at a positive charge, since the search stops where PBEsol shows no level of the defect's own for more holes, so such a state isn't ruled out.", "With the Fermi level less than 0.51 eV below the conduction-band bottom its energy is below zero, so it would form until it had pushed the Fermi level back."], "on_the_method": {"known_error": "This sort of defect wasn't checked systematically, but donors' levels deeper than 0.1 eV were 0.4 eV from measured ones on average, and anion vacancies' 0.6 eV; formation energies were 0.5 eV off for Schottky and Frenkel pairs, nearly all in halides, and a like calculation of neutral oxygen vacancies was 0.8 eV off."}}, "run_times": {"this_property": ["Our DFT code, r²SCAN single point, 2 runs (10 atoms): 10 s (40 k-points) and 15 s (200 k-points) on 4 vCPUs (AMD EPYC).", "Our DFT code, r²SCAN single point with band energies, 3 runs (10 atoms, 40 k-points): from 10 s (bands at 8 k-points) to 21 s (bands at 63 k-points) on 4 vCPUs (AMD EPYC), summing to 45 s.", "Our DFT code, HSE06 single point with band energies (10 atoms, 100 k-points, bands at 2 k-points): 2.2 min on 16 vCPUs (Intel Xeon).", "Our DFT code, r²SCAN single point with band energies (10 atoms, 135 k-points, bands at 4 k-points): 17 s on 4 vCPUs (Intel Xeon).", "Our DFT code, r²SCAN DFPT Γ-point phonons, permittivity and Born charges with their ground state (10 atoms, 60 k-points, 240-point k-mesh for the density and further k-points of its own for the field's response): 67 s on 16 vCPUs (Intel Xeon).", "pydefect, finite-size charge corrections, 8 runs: 2 to 4 s each on 4 vCPUs, summing to 22 s.", "Its runs, timed or not, include those on the perfect crystal, and any on an element, but not those behind its hull of competing phases."]}}